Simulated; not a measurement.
{"formula": "TlAgMnBr5", "space_group": "C2/c", "property": "magnetic ground state among collinear orders", "method": {"name": "r²SCAN+U+rVV10 (U = 1.7 eV on Mn)", "program": "dft", "known_error": "On oxides and halides with a U in our tests, it told rightly whether a magnet has a net moment or is an antiferromagnet in 158 of 184, missed measured ordered moments by 0.3 μB on average, and gave an order to 10 of 11 that really have none. Its competing phases and elements may have used any of our builds. Put on one zero, their energies agreed within 0.13 meV per atom in nine of ten, but about one magnetic run in fifty ended in another state."}, "notes": ["The moments are spins alone, and a site's is that within a sphere whose radius is about 0.4 of its atom's shortest bond.", "A label such as Br1 counts that element's sites, in the structure's order.", "The values with spin–orbit coupling rest on a further run, with no atom moved and the spins started along c. All the others leave it out.", "The polarisation is averaged over about 0.1 eV."], "caution": "Some of these results are doubtful; see the notes after them.", "values": {"magnetic_order": "ferromagnetic", "kind_of_order_is_decided_in_this_method": true, "net_moment_μB_per_formula_unit": 4.0, "magnetisation_T": 0.19, "site_moments_μB": {"Ag": -0.16, "Mn": 4.31, "Br1": -0.05, "Br2": -0.07, "Br3": -0.08}, "spin_polarisation_at_fermi_level_percent": 94, "whole_band_gap_of_the_insulating_spin_eV": 3.34, "with_spin_orbit": {"sizes_of_spin_moments_μB": {"Ag": 0.16, "Mn": 4.31}, "net_spin_moment_μB_per_formula_unit": 4.02}, "without_it_on_the_same_k_points": {"sizes_of_spin_moments_μB": {"Ag": 0.16, "Mn": 4.31}, "net_spin_moment_μB_per_formula_unit": 4.0}, "list_of_orders": [{"order": "parallel spins", "energy_meV_per_magnetic_atom": 0}, {"order": "spins opposed in none of the Mn–Mn pairs at 4.93 Å and all at 7.52 Å", "energy_meV_per_magnetic_atom": 37}, {"order": "spins opposed in all of the Mn–Mn pairs at 4.93 Å and none at 7.52 Å", "energy_meV_per_magnetic_atom": 55}, {"order": "spins opposed in all of the Mn–Mn pairs at 4.93 Å and half at 7.52 Å", "energy_meV_per_magnetic_atom": 66}]}, "structure": {"cell": {"a": 8.216, "b": 12.592, "c": 9.852, "beta": 108.49}, "sites": [["Tl", "4e", 0, 0.3312, 0.25], ["Ag", "4e", 0, 0.6674, 0.25], ["Mn", "4a", 0, 0, 0], ["Br", "4e", 0, 0.0691, 0.25], ["Br", "8f", 0.0799, 0.1996, 0.5779], ["Br", "8f", 0.1798, 0.4577, 0.9551]], "relaxed_in": "r²SCAN+U+rVV10 (U = 1.7 eV on Mn)", "starting_structure": "a calculated one from the Alexandria database"}, "ground_state": {"method": "r²SCAN+U+rVV10", "program": "dft", "energy_above_hull_meV_per_atom": 95}, "notes_on_the_results": {"notes": ["By their coarse meshes of k-points, the list's energies can be several meV off.", "The pairs that Br bridges at over 140° are Mn–Br–Mn at 4.93 Å (141°), all parallel.", "This is the lowest state found from eight collinear starts. The list's distances and energies, per Mn, are from rougher runs with fewer k-points, on the structure relaxed from parallel spins. With the two compared states relaxed and with the full k-points, the best other state lies 31 meV per Mn higher. The list leaves out further states, from +67 up.", "The electrons with a U may settle in several states, and this is the lowest that a search found in this cell.", "It is a half-metal, with its gap in the minority spin. The polarisation's average reaches an edge of that gap, so the polarisation isn't a half-metal's 100% in the other spin, and the crystal may only be near one.", "The crystal comes out as a metal with its U, which suits insulators: a U favours moments, and an order of charges or orbitals that would open a gap can be missed."]}}